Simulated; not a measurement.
{"formula": "BiSb3Se6", "space_group": "P2_1/m", "property": "point defect", "of": {"defect": "Bi vacancy"}, "method": {"name": "HSE06 supercell at one k-point, with the atoms held where r²SCAN+rVV10 left them after a search in PBEsol, and corrected for its size", "program": "VASP 6.6.1, with our DFT code for the band gap and the permittivities, and pydefect 0.10.1 for the correction"}, "notes": ["Charges from +1 to −3 were calculated, in a supercell of 60 atoms whose images lie 11.9 Å apart. There, at one mean-value k-point, away from Γ, VASP relaxed 39 defect structures with PBEsol, and then, with r²SCAN+rVV10, the best at each charge that the defect held. A relaxation stops, often at its first step in the second functional, once it is predicted to gain under 4 meV more in the first or 8 meV in the second, and that gain is counted. One that runs out of steps may have up to 50 meV left. The size correction (after Kumagai and Oba) uses a static permittivity of 31 to 135 by axis.", "At a charge of −1 or above, the vacancy's holes can bond the anions around it in many ways. So further starting structures brought those anions together, or moved one towards the empty site. The most promising new structures, if any, were also relaxed in r²SCAN+rVV10, and count where it finds them clearly lower. A still lower one isn't ruled out.", "Only the nearest neighbours are listed, so longer bonds may be left out.", "The remaining notes are on the crystal's structure and ground state.", "The ground state's band edges weren't searched for again with spin–orbit coupling, so its gap with that may be too wide. The ground state's two gaps alone don't show whether spin–orbit coupling has inverted the bands.", "Without spin–orbit coupling, the gap in r²SCAN+rVV10 of a compound of Pb, Bi or Po can be far wider than the real one, as it is in PbTe and Bi₂Te₃.", "With spin–orbit coupling a gap in r²SCAN+rVV10 is usually too narrow, unless the bands are inverted, so it needn't be nearer the real one than the gap without."], "values": {"host_band_gap_eV": 0.83, "stable_charges": [1, -3], "transition_levels": [{"charges": "+1/-3", "above_valence_band_eV": 0.14, "below_conduction_band_eV": 0.69}]}, "structure": {"cell": {"a": 11.912, "b": 4.034, "c": 12.282, "beta": 105.68}, "sites": [["Bi", "2e", 0.1757, 0.25, 0.4963], ["Sb", "2e", 0.3521, 0.25, 0.9323], ["Sb", "2e", 0.5865, 0.25, 0.6448], ["Sb", "2e", 0.9426, 0.25, 0.1678], ["Se", "2e", 0.1313, 0.25, 0.9836], ["Se", "2e", 0.2521, 0.25, 0.2946], ["Se", "2e", 0.5859, 0.25, 0.9066], ["Se", "2e", 0.6128, 0.25, 0.4397], ["Se", "2e", 0.7589, 0.25, 0.2428], ["Se", "2e", 0.975, 0.25, 0.6204]], "relaxed_in": "r²SCAN+rVV10", "starting_structure": "a calculated one from the Alexandria database"}, "ground_state": {"method": "r²SCAN+rVV10", "program": "our DFT code", "energy_above_hull_meV_per_atom": 23, "magnetic_order": "none"}, "notes_on_the_results": {"notes": ["VASP then ran HSE06 on four of the defect's structures and on the perfect cell, with the atoms held. Those are the states that were stable in r²SCAN or might become so, and the hybrid hasn't tested any other charge. The valence-band top is the perfect cell's highest level, moved by r²SCAN's step from its k-point to the true top, and the gap of 0.8 eV is HSE06's by our DFT code. These values leave out spin–orbit coupling, which narrows the ground state's gap by 0.24 eV.", "As the Fermi level rises through the gap, the defect's charge goes from +1 to −3. (+1/−3) lies 0.14 eV above the valence-band top and 0.69 eV below the conduction-band bottom. It takes more than one electron at once (negative U), and there the charge 0 lies 0.32 eV higher by a hydrogen-like estimate, −1 lies 0.18 eV higher and −2 lies 0.13 eV higher by a hydrogen-like estimate.", "Counting from the valence-band top, the study from r²SCAN+rVV10's energies, in the same gap, has (+1/−3) at 0.07 eV.", "At a charge of −3, its 6 nearest Se (at first 2.82 to 3.16 Å away) move by up to 0.2 Å outwards and 0.2 Å inwards. At a charge of +1, one Se atom nearby moves 2.3 Å, into the empty site, and then has 2 Se at 2.46 to 2.50 Å."], "on_the_method": {"known_error": "This sort of defect wasn't checked systematically, but donors' levels deeper than 0.1 eV were 0.3 eV from measured ones on average, and anion vacancies' 0.5 eV."}}, "run_times": {"this_property": ["Our DFT code, r²SCAN single point, 2 runs (20 atoms): 9 s (18 k-points) and 41 s (72 k-points) on 4 vCPUs.", "Our DFT code, r²SCAN single point with band energies, 2 runs (20 atoms, 48 k-points): 61 s (bands at 26 k-points) and 90 s (bands at 101 k-points) on 4 vCPUs (Intel Xeon 6975P-C).", "Our DFT code, r²SCAN single point with band energies (20 atoms, 48 k-points, bands at 53 k-points): 3 s on one H100 GPU.", "Our DFT code, HSE06 single point with band energies (20 atoms, 36 k-points, bands at 7 k-points): 2.4 h on 32 vCPUs (Intel Xeon).", "Our DFT code, r²SCAN single point with band energies (20 atoms, 36 k-points, bands at 4 k-points): 65 s on 4 vCPUs (Intel Xeon).", "Our DFT code, r²SCAN DFPT Γ-point phonons, permittivity and Born charges with their ground state (20 atoms, 48 k-points, 144-point k-mesh for the density and further k-points of its own for the field's response): 6.9 min on 16 vCPUs (AMD EPYC).", "Our DFT code, r²SCAN DFPT Γ-point phonons with their ground state (20 atoms, 180 k-points): 5.4 min on 16 vCPUs (AMD EPYC).", "pydefect, finite-size charge corrections, 43 runs: 1 to 5 s each on 4 vCPUs, summing to 95 s.", "Its runs, timed or not, include those on the perfect crystal, and the semilocal search for the defect's structures."]}}